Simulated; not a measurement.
{"subject": "Diffusion of Cu along the coincidence interface of Ir(111) with β-Si3N4(0001)", "series": ["Solutes and the host's own atoms diffusing along the coincidence interface of Ir(111) with β-Si3N4(0001), in which the moving element changes", "Diffusion of Cu along interfaces of Ir (fcc), in which the liner or cap changes"], "method": "Plane-wave PAW r²SCAN, at a cutoff of 570 eV, with no spin–orbit coupling, zero-point energy, tunnelling or entropy. The periodic cell has 293 sites and one defect, 13.6 Å from its images. Its size is fixed, as are the atoms at its second interface, 10.9 Å away through the Ir and 12.0 Å on the other side. The perfect crystal's cell has 108 sites, and meshes that are about as dense. A learned potential proposed the defect's forms and the hops between them, some of several atoms at once, from 4.4 Å into the Ir, where heights are negative, to 1.0 Å beyond the interface. The guest wasn't tried on the sites of the Si3N4 or inside that, where it may lie lower. An optimiser of ours then relaxed on r²SCAN's forces the forms that might be lowest, and the forms and saddles of the lowest routes, aiming at 0.03 eV/Å, on 2 k-points and with a Gaussian smearing of 0.25 eV. Those runs had no spin. It passed by those of the host's hops that the potential, corrected by the case's DFT results, put about 0.3 eV or more under their route's top. Hops in which atoms pass from site to site in a ring round the cell were left out. Each relaxed hop was traced from end to end, in steps that move no atom by more than about 1 Å, so a short one may have no points but its ends and its top. No frequencies were calculated. Each energy is a single point on 16 k-points, with a search for lower electronic states, extrapolated from a smearing of 0.15 eV. There the program solves a few k-points and interpolates to the rest, and the search's trials take a coarser mesh. The other methods are such single points on r²SCAN's deciding structures, on 16 k-points, scaled to their own volume of Ir: PBEsol (480 eV, lengths × 0.9959) and RPBE (480 eV, lengths × 1.011). Lengths, charges and moments are r²SCAN's. A route is a chain of hops that carries Cu on without end, at least partly along the named direction, and its migration barrier is its highest point over that defect's lowest form. A guest and its vacancy or extra atom travel together, within about half the cell's width, so routes on which they part are left out. Each activation energy counts from the lowest state in its own cell, so where the interface binds the mover it can have a higher one than the crystal and still carry more. An activation energy adds the cost of forming that defect from the lowest state of Cu in the same cell, with the host's atoms taken from or given to the perfect crystal.", "known_errors": "In random cases without a gap, a second search, twice as hard and on another potential, changed the easiest direction's value by 0.03 eV on average (2% of the mean value), and by over 0.1 eV in 4 of 32, and the other direction's by 0.02 eV on average (1% of the mean value), and by over 0.1 eV in 3 of 32. In tests, mostly of metals' grain boundaries, a new search in a cell of about twice the area changed the easiest direction's value by 0.15 eV on average (8% of the mean value), and by over 0.1 eV in 7 of 12, and the other direction's by 0.13 eV on average (6% of the mean value), and by over 0.1 eV in 3 of 11. One ordered boundary or interface at 0 K isn't a real one, which is more disordered and has many routes.", "lab_check": "This sort missed its lab check, of activation energies along wires' interfaces. Differences between liners or caps were off by 0.39 eV, or 128% of their measured size. Real liners and caps are often amorphous, and ours are crystals.", "clean_interface": {"method": "r²SCAN", "surface_cells_of_wire_and_partner": [25, 3], "angle_between_their_shortest_lattice_vectors_deg": 30.0, "wire_strain_percent": 0, "partner_principal_strains_percent": [3.2, 3.2], "wire_thickness_A": 10.9, "partner_thickness_A": 12.0, "wire_atoms_in_a_full_layer": 25, "wire_atoms_added_at_the_interface": 0, "wires_outer_layers": [{"atoms": 25, "spacing_from_the_partners_first_layer_A": 2.03}], "pairs_across_the_interface": {"Ir-N": {"shortest_A": 2.04, "within_2.54_A": {"pairs_per_nm2": 9.4, "mean_A": 2.15}}, "Ir-Si": {"shortest_A": 2.26, "within_3.02_A": {"pairs_per_nm2": 13.7, "mean_A": 2.55}}}, "work_of_parting_one_layer_within_the_wire_J_m2": 4.24, "found_by": "learned potentials' searches over translations and the number of the wire's atoms, with the lowest forms relaxed in r²SCAN. The orientation and termination were chosen, and the interface was kept sharp."}, "in_the_perfect_crystal": [{"defect": "Cu on a site", "searched": {"PET-MAD": {"starts": 5, "forms": 1}, "r²SCAN": {"forms": 1}}, "forms": [{"form": "A", "Cu": {"neighbours_A": {"Ir": [2.71, 2.71, 2.71, 2.71, 2.71, 2.71, 2.72, 2.72, 2.72, 2.72, 2.72, 2.72]}, "next_atom_beyond_those_A": 3.83, "Voronoi_volume_A3": 14.2, "from_the_nearest_Ir_site_A": 0.0, "Bader_charge_e": 0.39}, "over_the_lowest_form_eV": {"r²SCAN": 0.0}}], "lowest_form_over_the_lowest_state_of_Cu_here_eV": {"r²SCAN": 0.0, "PBEsol": 0.0, "RPBE": 0.0}}, {"defect": "Cu in place of Ir, with one Ir vacancy", "searched": {"PET-MAD": {"starts": 20, "forms": 4, "paths": 6}, "r²SCAN": {"forms": 3, "paths": 2}}, "forms": [{"form": "A", "Cu": {"neighbours_A": {"Ir": [2.71, 2.71, 2.71, 2.71, 2.71, 2.72, 2.72, 2.72, 2.72, 2.72, 2.73, 2.73]}, "next_atom_beyond_those_A": 3.83, "Voronoi_volume_A3": 14.2, "from_the_nearest_Ir_site_A": 0.01, "Bader_charge_e": 0.39}, "emptiest_Ir_site_before_it_was_emptied": {"neighbours_A": {"Ir": [2.72, 2.72, 2.72, 2.72, 2.72, 2.72, 2.72, 2.72, 2.72, 2.72, 2.72, 2.72]}, "next_atom_beyond_those_A": 3.84, "Voronoi_volume_A3": 14.2}, "nearest_atom_to_that_site_now_A": 2.67, "Cu_to_that_A": 4.7, "over_the_lowest_form_eV": {"r²SCAN": 0.0}}, {"form": "B", "Cu": {"neighbours_A": {"Ir": [2.67, 2.67, 2.67, 2.67, 2.69, 2.69, 2.75, 2.75, 2.75, 2.75, 2.8]}, "next_atom_beyond_those_A": 3.74, "Voronoi_volume_A3": 15.4, "from_the_nearest_Ir_site_A": 0.09, "Bader_charge_e": 0.38}, "emptiest_Ir_site_before_it_was_emptied": {"neighbours_A": {"Ir": [2.72, 2.72, 2.72, 2.72, 2.72, 2.72, 2.72, 2.72, 2.72, 2.72, 2.72, 2.72]}, "next_atom_beyond_those_A": 3.84, "Voronoi_volume_A3": 14.2}, "nearest_atom_to_that_site_now_A": 2.63, "Cu_to_that_A": 2.63, "over_the_lowest_form_eV": {"r²SCAN": 0.06}}], "lowest_form_over_the_lowest_state_of_Cu_here_eV": {"r²SCAN": 1.66, "PBEsol": 1.9, "RPBE": 1.57}, "main_hops": [{"hop": 1, "between_forms": ["B", "B"], "atoms_that_move_A": [["Cu", 2.54]], "Cu_at_the_top": {"neighbours_A": {"Ir": [2.43, 2.43, 2.43, 2.43]}, "next_atom_beyond_those_A": 2.98, "Voronoi_volume_A3": 17.5, "Bader_charge_e": 0.39}, "top_over_its_two_ends_eV": {"r²SCAN": [0.8, 0.8]}, "top_over_the_lowest_form_eV": {"r²SCAN": 0.86}}, {"hop": 2, "between_forms": ["B", "B"], "atoms_that_move_A": [["Ir", 2.68]], "Ir_at_the_top": {"neighbours_A": {"Cu": [2.42], "Ir": [2.45, 2.5, 2.55, 2.78, 2.78, 3.09, 3.09]}, "next_atom_beyond_those_A": 3.49, "Voronoi_volume_A3": 17.7, "Bader_charge_e": 0.03}, "top_over_its_two_ends_eV": {"r²SCAN": [2.3, 2.3]}, "top_over_the_lowest_form_eV": {"r²SCAN": 2.36}}], "lowest_route_in_any_direction": {"hops_in_a_repeat": 4, "repeat_A": 2.72, "highest_hop": 2, "migration_barrier_eV": {"r²SCAN": 2.36, "PBEsol": 2.46, "RPBE": 2.24}}}, {"defect": "Cu as an interstitial, or on a site beside an interstitial Ir atom", "not_calculated": "The learned potential put this defect's forms, and any routes that it found, over 1 eV above another's."}], "at_the_interface": [{"defect": "Cu on a site", "searched": {"PET-MAD": {"starts": 66, "forms": 50}, "r²SCAN": {"forms": 4}}, "forms": [{"form": "A", "Cu": {"height_A": -1.06, "neighbours_A": {"Ir": [2.55, 2.57, 2.67, 2.73, 2.73, 2.73, 2.74, 2.77, 2.81], "N": [3.09]}, "next_atom_beyond_those_A": 3.26, "Voronoi_volume_A3": 16.2, "from_the_nearest_Ir_site_A": 0.05, "Bader_charge_e": 0.38}, "over_the_lowest_form_eV": {"r²SCAN": 0.0}}, {"form": "B", "Cu": {"height_A": -1.08, "neighbours_A": {"Ir": [2.61, 2.62, 2.66, 2.67, 2.7, 2.72, 2.73, 2.73, 2.74]}, "next_atom_beyond_those_A": 3.06, "Voronoi_volume_A3": 16.8, "from_the_nearest_Ir_site_A": 0.07, "Bader_charge_e": 0.37}, "over_the_lowest_form_eV": {"r²SCAN": 0.09}}], "lowest_form_over_the_lowest_state_of_Cu_here_eV": {"r²SCAN": 0.0, "PBEsol": 0.0, "RPBE": 0.0}}, {"defect": "Cu in place of Ir, with one Ir vacancy", "searched": {"PET-MAD": {"starts": 422, "forms": 437, "paths": 794}, "r²SCAN": {"forms": 34, "paths": 13, "further_tops_looked_at": 14}}, "forms": [{"form": "A", "Cu": {"height_A": -1.15, "neighbours_A": {"N": [2.16, 2.94], "Ir": [2.58, 2.61, 2.68, 2.69, 2.74, 2.78, 2.79, 2.96], "Si": [2.59, 2.62]}, "next_atom_beyond_those_A": 3.45, "Voronoi_volume_A3": 14.3, "from_the_nearest_Ir_site_A": 0.13, "Bader_charge_e": 0.44}, "emptiest_Ir_site_before_it_was_emptied": {"height_A": -1.27, "neighbours_A": {"Si": [2.26], "Ir": [2.55, 2.6, 2.64, 2.66, 2.67, 2.67, 2.68, 2.74, 2.85], "N": [2.89, 2.95]}, "next_atom_beyond_those_A": 3.65, "Voronoi_volume_A3": 13.4}, "nearest_atom_to_that_site_now_A": 2.07, "Cu_to_that_A": 2.57, "over_the_lowest_form_eV": {"r²SCAN": 0.0}}, {"form": "B", "Cu": {"height_A": -0.78, "neighbours_A": {"N": [2.06]}, "next_atom_beyond_those_A": 2.63, "Voronoi_volume_A3": 16.4, "from_the_nearest_Ir_site_A": 0.09, "Bader_charge_e": 0.48}, "emptiest_Ir_site_before_it_was_emptied": {"height_A": -1.11, "neighbours_A": {"Ir": [2.61, 2.63, 2.63, 2.66, 2.67, 2.7, 2.74, 2.76, 2.83], "N": [3.1]}, "next_atom_beyond_those_A": 3.48, "Voronoi_volume_A3": 16.5}, "nearest_atom_to_that_site_now_A": 2.54, "Cu_to_that_A": 2.77, "over_the_lowest_form_eV": {"r²SCAN": 1.29}}, {"form": "C", "Cu": {"height_A": -1.09, "neighbours_A": {"Ir": [2.56, 2.6, 2.66, 2.67, 2.69, 2.7, 2.73, 2.87], "N": [3.14]}, "next_atom_beyond_those_A": 3.42, "Voronoi_volume_A3": 17.7, "from_the_nearest_Ir_site_A": 0.07, "Bader_charge_e": 0.34}, "emptiest_Ir_site_before_it_was_emptied": {"height_A": -0.87, "neighbours_A": {"N": [2.12]}, "next_atom_beyond_those_A": 2.66, "Voronoi_volume_A3": 14.6}, "nearest_atom_to_that_site_now_A": 2.24, "Cu_to_that_A": 2.74, "over_the_lowest_form_eV": {"r²SCAN": 1.52}}, {"form": "D", "Cu": {"height_A": -0.81, "neighbours_A": {"N": [2.1]}, "next_atom_beyond_those_A": 2.64, "Voronoi_volume_A3": 15.2, "from_the_nearest_Ir_site_A": 0.11, "Bader_charge_e": 0.47}, "emptiest_Ir_site_before_it_was_emptied": {"height_A": -3.3, "neighbours_A": {"Ir": [2.63, 2.65, 2.68, 2.68, 2.69, 2.69, 2.7, 2.71, 2.71, 2.71, 2.79, 2.86]}, "next_atom_beyond_those_A": 3.8, "Voronoi_volume_A3": 14.0}, "nearest_atom_to_that_site_now_A": 2.46, "Cu_to_that_A": 2.95, "over_the_lowest_form_eV": {"r²SCAN": 1.77}}, {"form": "E", "Cu": {"height_A": -0.82, "neighbours_A": {"N": [2.12]}, "next_atom_beyond_those_A": 2.6, "Voronoi_volume_A3": 15.5, "from_the_nearest_Ir_site_A": 0.09, "Bader_charge_e": 0.47}, "emptiest_Ir_site_before_it_was_emptied": {"height_A": -3.24, "neighbours_A": {"Ir": [2.66, 2.69, 2.7, 2.7, 2.71, 2.71, 2.71, 2.73, 2.73, 2.75, 2.76, 2.8]}, "next_atom_beyond_those_A": 3.81, "Voronoi_volume_A3": 14.2}, "nearest_atom_to_that_site_now_A": 2.54, "Cu_to_that_A": 2.87, "over_the_lowest_form_eV": {"r²SCAN": 1.9}}], "lowest_form_over_the_lowest_state_of_Cu_here_eV": {"r²SCAN": 0.42, "PBEsol": 0.37, "RPBE": 0.42}, "main_hops": [{"hop": 1, "between_forms": ["C", "B"], "atoms_that_move_A": [["Cu", 2.77]], "Cu_at_the_top": {"height_A": -0.88, "neighbours_A": {"Ir": [2.38, 2.39, 2.52], "N": [2.73]}, "next_atom_beyond_those_A": 3.09, "Voronoi_volume_A3": 19.7, "Bader_charge_e": 0.39}, "top_over_its_two_ends_eV": {"r²SCAN": [0.98, 1.21]}, "top_over_the_lowest_form_eV": {"r²SCAN": 2.5}}, {"hop": 2, "between_forms": ["E", "D"], "atoms_that_move_A": [["Ir", 2.66]], "Ir_at_the_top": {"height_A": -2.86, "neighbours_A": {"Ir": [2.42, 2.54, 2.61, 2.71, 2.76, 3.02], "Cu": [2.5]}, "next_atom_beyond_those_A": 3.18, "Voronoi_volume_A3": 17.5, "Bader_charge_e": -0.01}, "top_over_its_two_ends_eV": {"r²SCAN": [1.35, 1.49]}, "top_over_the_lowest_form_eV": {"r²SCAN": 3.26}}, {"hop": 3, "between_forms": ["one that isn't listed", "one that isn't listed"], "atoms_that_move_A": [["Ir", 2.88]], "Ir_at_the_top": {"height_A": -1.99, "neighbours_A": {"Ir": [2.46, 2.47, 2.54, 2.61, 2.71, 2.95], "Cu": [2.46], "Si": [2.86]}, "next_atom_beyond_those_A": 3.17, "Voronoi_volume_A3": 16.5, "Bader_charge_e": -0.02}, "top_over_the_lowest_form_eV": {"r²SCAN": 3.27}}, {"hop": 4, "between_forms": ["C", "one that isn't listed"], "atoms_that_move_A": [["Ir", 2.9]], "Ir_at_the_top": {"height_A": -1.03, "neighbours_A": {"Cu": [2.4], "Si": [2.41], "Ir": [2.5, 2.66, 2.79, 2.9, 2.93], "N": [2.75]}, "next_atom_beyond_those_A": 3.4, "Voronoi_volume_A3": 17.3, "Bader_charge_e": -0.29}, "top_over_the_lowest_form_eV": {"r²SCAN": 3.3}}], "lowest_route_along_[-101]": {"hops_in_a_repeat": 29, "repeat_A": {"[-101]": 6.8, "[1-21]": 11.77}, "highest_hop": 4, "migration_barrier_eV": {"r²SCAN": 3.3, "PBEsol": 3.5, "RPBE": 3.09}}, "lowest_route_along_[1-21]": {"hops_in_a_repeat": 29, "repeat_A": {"[-101]": 6.8, "[1-21]": 11.77}, "highest_hop": 4, "migration_barrier_eV": {"r²SCAN": 3.3, "PBEsol": 3.5, "RPBE": 3.09}}}, {"defect": "Cu as an interstitial, or on a site beside an interstitial Ir atom", "searched": {"PET-MAD": {"starts": 311, "forms": 116, "paths": 327}, "r²SCAN": {"forms": 9, "paths": 6, "further_tops_looked_at": 1}}, "forms": [{"form": "A", "Cu": {"height_A": 1.01, "neighbours_A": {"N": [1.88, 1.96, 2.12]}, "next_atom_beyond_those_A": 2.38, "Voronoi_volume_A3": 13.7, "from_the_nearest_Ir_site_A": 2.3, "Bader_charge_e": 0.75}, "host_atoms_well_off_their_sites": 1, "over_the_lowest_form_eV": {"r²SCAN": 0.0}}, {"form": "B", "Cu": {"height_A": 1.1, "neighbours_A": {"N": [2.04, 2.04, 2.06]}, "next_atom_beyond_those_A": 2.6, "Voronoi_volume_A3": 13.4, "from_the_nearest_Ir_site_A": 2.48, "Bader_charge_e": 0.64}, "over_the_lowest_form_eV": {"r²SCAN": 0.17}}, {"form": "C", "Cu": {"height_A": 0.96, "neighbours_A": {"Ir": [2.48, 2.6, 2.68], "N": [2.48, 2.69, 2.78, 2.83, 2.86, 2.94], "Si": [2.63, 2.64, 2.68, 3.1]}, "next_atom_beyond_those_A": 3.22, "Voronoi_volume_A3": 15.1, "from_the_nearest_Ir_site_A": 2.39, "Bader_charge_e": 0.47}, "over_the_lowest_form_eV": {"r²SCAN": 0.38}}, {"form": "D", "Cu": {"height_A": 0.63, "neighbours_A": {"N": [1.94, 2.0]}, "next_atom_beyond_those_A": 2.37, "Voronoi_volume_A3": 12.3, "from_the_nearest_Ir_site_A": 2.16, "Bader_charge_e": 0.47}, "over_the_lowest_form_eV": {"r²SCAN": 1.41}}], "lowest_form_over_the_lowest_state_of_Cu_here_eV": {"r²SCAN": 0.36, "PBEsol": 0.31, "RPBE": 0.54}, "main_hops": [{"hop": 1, "between_forms": ["D", "C"], "atoms_that_move_A": [["Cu", 4.25]], "Cu_at_the_top": {"height_A": 0.5, "neighbours_A": {"N": [1.81]}, "next_atom_beyond_those_A": 2.21, "Voronoi_volume_A3": 12.6, "Bader_charge_e": 0.27}, "top_over_its_two_ends_eV": {"r²SCAN": [1.72, 2.74]}, "top_over_the_lowest_form_eV": {"r²SCAN": 3.12}}], "lowest_route_along_[-101]": {"hops_in_a_repeat": 6, "repeat_A": {"[-101]": 6.8, "[1-21]": 11.77}, "highest_hop": 1, "migration_barrier_eV": {"r²SCAN": 3.12, "PBEsol": 3.18, "RPBE": 2.86}}, "lowest_route_along_[1-21]": {"hops_in_a_repeat": 6, "repeat_A": {"[-101]": 6.8, "[1-21]": 11.77}, "highest_hop": 1, "migration_barrier_eV": {"r²SCAN": 3.12, "PBEsol": 3.18, "RPBE": 2.86}}}], "result": {"in the perfect crystal": {"carried_in_r²SCAN_by": "Cu in place of Ir, with one Ir vacancy", "activation_energy_eV": {"r²SCAN": 4.02, "PBEsol": 4.36, "RPBE": 3.81}}, "along [-101]": {"carried_in_r²SCAN_by": "Cu as an interstitial, or on a site beside an interstitial Ir atom", "activation_energy_eV": {"r²SCAN": 3.48, "PBEsol": 3.49, "RPBE": 3.4}}, "along [1-21]": {"carried_in_r²SCAN_by": "Cu as an interstitial, or on a site beside an interstitial Ir atom", "activation_energy_eV": {"r²SCAN": 3.48, "PBEsol": 3.49, "RPBE": 3.4}}, "segregation_energy_eV_negative_if_bound": {"r²SCAN": -0.79, "PBEsol": -0.82, "RPBE": -0.8}, "easiest_top_over_the_lowest_state_in_the_perfect_crystal_eV": {"r²SCAN": 2.7, "PBEsol": 2.67, "RPBE": 2.6}, "easiest_direction_less_the_perfect_crystal_eV": {"r²SCAN": -0.54, "PBEsol": -0.87, "RPBE": -0.41}, "agreement": "The methods agree on the sign. In r²SCAN, PBEsol and RPBE the activation energy is lower along the interface. They span 0.46 eV, or 53% of the largest.", "with_the_segregation_energy_counted": {"about": "That difference plus the segregation energy is the change in the activation energy of the flux of Cu, while it's dilute and in equilibrium with the perfect crystal. A strongly bound one soon fills its sites, and then gains less.", "easiest_direction_less_the_perfect_crystal_eV": {"r²SCAN": -1.32, "PBEsol": -1.7, "RPBE": -1.21}, "agreement": "The methods agree on the sign. In r²SCAN, PBEsol and RPBE that flux has a lower activation energy along the interface. They span 0.49 eV, or 29% of the largest."}, "log10_rates": {"about": "The common logarithm of (kT/h) exp(−E/kT), per second, with that activation energy as E. The prefactor is assumed, and entropies and correlation are left out, so it may be off by a few powers of ten.", "at_100_C": {"easiest direction": {"r²SCAN": -34.1, "PBEsol": -34.2, "RPBE": -33.0, "spread": 1.2}, "perfect crystal": {"r²SCAN": -41.4, "PBEsol": -46.0, "RPBE": -38.6, "spread": 7.4}}, "at_400_C": {"easiest direction": {"r²SCAN": -12.9, "PBEsol": -13.0, "RPBE": -12.3, "spread": 0.7}, "perfect crystal": {"r²SCAN": -17.0, "PBEsol": -19.5, "RPBE": -15.4, "spread": 4.1}}}}, "structures": {"of": "Cu as an interstitial, or on a site beside an interstitial Ir atom, at the interface, relaxed in r²SCAN", "cell_A": [[13.5935, 0.0, 0.0], [-6.7967, 11.7723, 0.0], [-0.6622, -0.2067, 22.9038]], "interface_at_z_A": 11.45, "symbols": "Si Si Si N N N N Si Si Si N N N N Si Si Si N N N N Si Si Si N N N N Si Si Si N N N N Si Si Si N N N N Ir Ir Ir Ir Ir Ir Ir Ir Ir Ir Ir Ir Ir Ir Ir Ir Ir Ir Ir Ir Ir Ir Ir Ir Ir Si Si Si N N N N Si Si Si N N N N Si Si Si N N N N Si Si Si N N N N Si Si Si N N N N Si Si Si N N N N Si Si Si N N N N Si Si Si N N N N Si Si Si N N N N Si Si Si N N N N Si Si Si N N N N Si Si Si N N N N Si Si Si N N N N Si Si Si N N N N Si Si Si N N N N Si Si Si N N N N Si Si Si N N N N Si Si Si N N N N Ir Ir Ir Ir Ir Ir Ir Ir Ir Ir Ir Ir Ir Ir Ir Ir Ir Ir Ir Ir Ir Ir Ir Ir Ir Ir Ir Ir Ir Ir Ir Ir Ir Ir Ir Ir Ir Ir Ir Ir Ir Ir Ir Ir Ir Ir Ir Ir Ir Ir Ir Ir Ir Ir Ir Ir Ir Ir Ir Ir Ir Ir Ir Ir Ir Ir Ir Ir Ir Ir Ir Ir Ir Ir Ir Ir Ir Ir Ir Ir Ir Ir Ir Ir Ir Ir Ir Ir Ir Ir Ir Ir Ir Ir Ir Ir Ir Ir Ir Ir Cu", "lowest_form_A": [[5.61, 6.45, 21.14], [5.18, 9.52, 21.12], [2.74, 7.61, 21.11], [4.51, 7.86, 21.19], [11.26, 1.14, 21.0], [6.98, 1.46, 20.96], [1.95, 9.21, 21.02], [-1.27, 10.36, 20.98], [5.24, 1.58, 21.0], [2.8, -0.15, 21.0], [4.52, 0.0, 20.96], [4.64, 4.96, 21.06], [0.15, 5.29, 21.01], [2.03, 1.41, 20.97], [-1.24, 2.53, 21.11], [-1.59, 5.54, 21.11], [9.57, 3.73, 21.11], [-2.28, 3.93, 21.22], [-2.25, 8.92, 20.96], [6.96, 9.41, 21.05], [8.92, 5.37, 21.01], [7.89, 1.44, 22.43], [1.34, 10.04, 22.41], [10.64, 0.28, 22.38], [8.87, -0.08, 22.37], [2.16, 6.59, 22.36], [6.79, 6.45, 22.38], [4.59, 10.53, 22.36], [1.22, 5.18, 22.38], [1.6, 2.21, 22.44], [4.23, 4.0, 22.45], [2.43, 3.82, 22.38], [-4.42, 10.78, 22.41], [-0.33, 10.41, 22.4], [4.72, 2.36, 22.41], [-5.6, 9.54, 22.44], [8.48, 6.34, 22.39], [-2.73, 8.15, 22.43], [-4.55, 8.06, 22.38], [9.01, 2.8, 22.5], [-0.15, 2.51, 22.5], [-2.12, 6.49, 22.5], [-5.7, 11.15, 1.58], [-0.18, 1.79, 1.44], [-1.62, 4.13, 1.64], [-2.97, 6.34, 1.38], [-4.31, 8.73, 1.58], [-3.0, 11.2, 1.44], [2.47, 1.74, 1.69], [0.95, 4.2, 1.37], [-0.32, 6.56, 1.46], [-1.6, 8.89, 1.68], [-0.25, 11.19, 1.43], [5.17, 1.8, 1.44], [3.69, 4.16, 1.59], [2.48, 6.6, 1.52], [1.13, 8.88, 1.57], [2.54, 11.29, 1.57], [7.84, 1.79, 1.68], [6.49, 4.16, 1.58], [5.15, 6.51, 1.66], [3.84, 8.86, 1.64], [5.26, 11.12, 1.53], [10.74, 1.87, 1.39], [9.22, 4.05, 1.47], [7.77, 6.46, 1.53], [6.52, 8.82, 1.66], [5.78, 6.33, 12.47], [5.2, 9.56, 12.4], [3.23, 6.93, 12.52], [4.79, 7.84, 12.47], [11.56, 1.08, 12.49], [6.68, 1.19, 12.62], [1.5, 9.31, 12.21], [-0.96, 11.39, 12.44], [5.14, 2.12, 12.42], [-4.18, 11.6, 12.44], [4.27, 0.51, 12.47], [4.25, 5.44, 12.67], [0.13, 5.45, 12.54], [1.64, 1.25, 12.5], [-1.2, 2.57, 12.48], [-1.6, 5.49, 12.5], [9.33, 3.75, 12.43], [-2.44, 3.84, 12.5], [-2.24, 8.55, 12.31], [6.98, 9.39, 12.36], [8.98, 5.42, 12.53], [7.96, 1.41, 13.84], [1.53, 10.19, 13.73], [10.84, 0.22, 13.77], [9.05, 0.03, 13.69], [2.23, 6.76, 13.92], [6.62, 6.34, 13.96], [4.7, 10.36, 13.86], [1.14, 5.36, 13.88], [1.43, 2.32, 13.81], [3.88, 4.27, 13.94], [2.18, 3.93, 13.78], [-4.52, 10.7, 13.88], [-0.28, 10.45, 13.81], [4.77, 2.78, 13.95], [-5.59, 9.33, 13.78], [8.37, 6.26, 13.87], [-2.84, 7.98, 13.81], [-4.59, 7.89, 13.8], [8.9, 2.87, 13.87], [-0.27, 2.63, 13.94], [-2.13, 6.37, 13.92], [5.55, 6.44, 15.34], [5.23, 9.49, 15.28], [2.73, 7.69, 15.29], [4.5, 7.88, 15.25], [11.3, 1.05, 15.27], [6.98, 1.45, 15.3], [1.97, 9.31, 15.2], [-1.3, 10.38, 15.25], [5.22, 1.72, 15.29], [-4.07, 11.63, 15.28], [4.5, 0.08, 15.21], [4.45, 5.07, 15.38], [0.16, 5.4, 15.34], [1.98, 1.47, 15.26], [-1.28, 2.51, 15.32], [-1.6, 5.54, 15.34], [9.49, 3.75, 15.3], [-2.34, 3.92, 15.3], [-2.28, 8.89, 15.23], [6.99, 9.33, 15.25], [8.82, 5.38, 15.32], [7.99, 1.45, 16.72], [1.5, 10.17, 16.67], [10.8, 0.2, 16.7], [9.02, 0.01, 16.68], [2.21, 6.86, 16.74], [6.54, 6.43, 16.77], [4.74, 10.35, 16.72], [1.18, 5.4, 16.74], [1.5, 2.33, 16.71], [3.99, 4.16, 16.78], [2.23, 3.96, 16.74], [-4.57, 10.76, 16.7], [-0.27, 10.33, 16.67], [4.74, 2.54, 16.74], [-5.61, 9.31, 16.7], [8.31, 6.25, 16.74], [-2.8, 8.05, 16.7], [-4.56, 7.87, 16.71], [9.01, 2.9, 16.75], [-0.27, 2.49, 16.75], [-2.07, 6.43, 16.76], [5.55, 6.44, 18.22], [5.22, 9.49, 18.18], [2.74, 7.68, 18.18], [4.5, 7.87, 18.2], [11.31, 1.05, 18.15], [7.0, 1.46, 18.15], [2.0, 9.3, 18.12], [-1.25, 10.35, 18.13], [5.23, 1.64, 18.16], [-4.06, 11.61, 18.14], [4.5, 0.02, 18.12], [4.52, 5.0, 18.21], [0.19, 5.4, 18.18], [2.0, 1.46, 18.14], [-1.25, 2.5, 18.2], [-1.57, 5.56, 18.2], [9.53, 3.76, 18.19], [-2.29, 3.94, 18.22], [-2.28, 8.9, 18.13], [6.99, 9.33, 18.15], [8.8, 5.37, 18.17], [8.01, 1.45, 19.58], [1.52, 10.15, 19.58], [10.81, 0.2, 19.59], [9.05, 0.0, 19.61], [2.24, 6.81, 19.61], [6.56, 6.44, 19.64], [4.73, 10.35, 19.61], [1.2, 5.38, 19.6], [1.52, 2.32, 19.58], [4.03, 4.12, 19.64], [2.25, 3.95, 19.64], [-4.56, 10.74, 19.57], [-0.24, 10.34, 19.56], [4.74, 2.5, 19.59], [-5.61, 9.32, 19.6], [8.32, 6.24, 19.61], [-2.79, 8.04, 19.58], [-4.57, 7.86, 19.63], [9.04, 2.9, 19.63], [-0.26, 2.48, 19.63], [-2.05, 6.42, 19.64], [-4.32, 10.39, 3.74], [1.09, 0.98, 3.81], [-0.25, 3.33, 3.78], [-1.61, 5.7, 3.79], [-2.96, 8.03, 3.81], [-1.62, 10.46, 3.75], [3.86, 0.97, 3.75], [2.44, 3.34, 3.83], [1.08, 5.69, 3.63], [-0.25, 8.05, 3.78], [1.11, 10.44, 3.74], [6.5, 0.97, 3.75], [5.15, 3.34, 3.75], [3.78, 5.7, 3.78], [2.44, 8.07, 3.77], [3.84, 10.45, 3.76], [9.27, 1.02, 3.81], [7.91, 3.36, 3.78], [6.53, 5.68, 3.78], [5.17, 8.06, 3.82], [6.56, 10.42, 3.8], [11.99, 1.02, 3.64], [10.62, 3.36, 3.8], [9.28, 5.68, 3.65], [7.91, 8.02, 3.77], [-2.98, 9.62, 5.96], [2.46, 0.2, 6.0], [1.09, 2.55, 6.0], [-0.23, 4.89, 5.94], [-1.6, 7.25, 5.96], [-0.26, 9.63, 5.97], [5.19, 0.2, 6.02], [3.82, 2.55, 5.98], [2.46, 4.93, 5.97], [1.13, 7.27, 5.97], [2.47, 9.64, 5.96], [7.9, 0.21, 5.96], [6.56, 2.56, 5.98], [5.16, 4.9, 5.97], [3.81, 7.27, 6.0], [5.19, 9.62, 6.01], [10.64, 0.2, 5.97], [9.27, 2.58, 6.0], [7.9, 4.93, 5.98], [6.54, 7.26, 6.01], [-5.68, 9.62, 5.97], [-0.26, 0.19, 6.02], [-1.62, 2.54, 5.96], [-2.98, 4.92, 5.97], [-4.35, 7.26, 5.95], [-1.62, 8.82, 8.14], [-2.95, 11.16, 8.16], [2.48, 1.76, 8.22], [1.11, 4.14, 8.19], [-0.24, 6.47, 8.12], [1.1, 8.82, 8.14], [-0.22, 11.19, 8.22], [5.2, 1.78, 8.18], [3.82, 4.13, 8.19], [2.43, 6.48, 8.35], [3.8, 8.82, 8.19], [2.48, 11.17, 8.18], [7.93, 1.77, 8.18], [6.55, 4.13, 8.19], [5.17, 6.46, 8.18], [6.54, 8.83, 8.21], [5.22, 11.18, 8.26], [10.65, 1.79, 8.2], [9.27, 4.14, 8.21], [7.91, 6.5, 8.25], [-4.33, 8.82, 8.22], [-5.69, 11.2, 8.23], [-0.26, 1.76, 8.24], [-1.6, 4.13, 8.14], [-3.03, 6.51, 8.19], [-0.26, 8.0, 10.23], [-1.51, 10.38, 10.39], [3.91, 0.94, 10.34], [2.45, 3.34, 10.33], [0.98, 5.6, 10.6], [2.35, 8.03, 10.67], [1.21, 10.37, 10.42], [6.7, 1.0, 10.42], [5.22, 3.31, 10.43], [3.81, 5.56, 10.48], [5.09, 7.98, 10.32], [3.89, 10.37, 10.43], [9.31, 0.96, 10.32], [7.96, 3.34, 10.42], [6.54, 5.69, 10.4], [7.86, 8.1, 10.44], [6.62, 10.42, 10.49], [11.93, 0.94, 10.46], [10.68, 3.4, 10.4], [9.22, 5.78, 10.5], [-2.95, 8.1, 10.52], [-4.29, 10.44, 10.37], [1.16, 1.04, 10.48], [-0.23, 3.26, 10.41], [-1.65, 5.76, 10.23], [-0.38, 8.83, 12.46]], "top_of_the_easiest_route_A": [[5.61, 6.45, 21.14], [5.18, 9.52, 21.12], [2.74, 7.61, 21.11], [4.51, 7.86, 21.19], [11.26, 1.14, 21.0], [6.98, 1.46, 20.96], [1.95, 9.21, 21.02], [-1.27, 10.36, 20.98], [5.24, 1.58, 21.0], [2.8, -0.15, 21.0], [4.52, 0.0, 20.96], [4.64, 4.96, 21.06], [0.15, 5.29, 21.01], [2.03, 1.41, 20.97], [-1.24, 2.53, 21.11], [-1.59, 5.54, 21.11], [9.57, 3.73, 21.11], [-2.28, 3.93, 21.22], [-2.25, 8.92, 20.96], [6.96, 9.41, 21.05], [8.92, 5.37, 21.01], [7.89, 1.44, 22.43], [1.34, 10.04, 22.41], [10.64, 0.28, 22.38], [8.87, -0.08, 22.37], [2.16, 6.59, 22.36], [6.79, 6.45, 22.38], [4.59, 10.53, 22.36], [1.22, 5.18, 22.38], [1.6, 2.21, 22.44], [4.23, 4.0, 22.45], [2.43, 3.82, 22.38], [-4.42, 10.78, 22.41], [-0.33, 10.41, 22.4], [4.72, 2.36, 22.41], [-5.6, 9.54, 22.44], [8.48, 6.34, 22.39], [-2.73, 8.15, 22.43], [-4.55, 8.06, 22.38], [9.01, 2.8, 22.5], [-0.15, 2.51, 22.5], [-2.12, 6.49, 22.5], [-5.7, 11.15, 1.58], [-0.18, 1.79, 1.44], [-1.62, 4.13, 1.64], [-2.97, 6.34, 1.38], [-4.31, 8.73, 1.58], [-3.0, 11.2, 1.44], [2.47, 1.74, 1.69], [0.95, 4.2, 1.37], [-0.32, 6.56, 1.46], [-1.6, 8.89, 1.68], [-0.25, 11.19, 1.43], [5.17, 1.8, 1.44], [3.69, 4.16, 1.59], [2.48, 6.6, 1.52], [1.13, 8.88, 1.57], [2.54, 11.29, 1.57], [7.84, 1.79, 1.68], [6.49, 4.16, 1.58], [5.15, 6.51, 1.66], [3.84, 8.86, 1.64], [5.26, 11.12, 1.53], [10.74, 1.87, 1.39], [9.22, 4.05, 1.47], [7.77, 6.46, 1.53], [6.52, 8.82, 1.66], [5.71, 6.34, 12.54], [5.25, 9.53, 12.45], [3.19, 6.9, 12.5], [4.75, 7.83, 12.48], [11.59, 1.08, 12.51], [6.82, 1.35, 12.51], [2.17, 9.66, 11.96], [-1.43, 10.39, 12.44], [5.18, 1.84, 12.42], [-4.2, 11.55, 12.45], [4.33, 0.2, 12.49], [4.24, 5.4, 12.67], [0.16, 5.4, 12.52], [1.7, 1.24, 12.5], [-1.14, 2.55, 12.49], [-1.56, 5.52, 12.5], [9.43, 3.75, 12.51], [-2.35, 3.84, 12.49], [-2.35, 8.91, 12.5], [7.01, 9.31, 12.38], [9.25, 5.4, 12.87], [7.96, 1.41, 13.79], [1.55, 10.22, 13.64], [10.86, 0.21, 13.78], [9.08, 0.04, 13.69], [2.22, 6.75, 13.92], [6.64, 6.33, 14.02], [4.76, 10.36, 13.89], [1.16, 5.33, 13.88], [1.48, 2.29, 13.83], [3.91, 4.18, 13.91], [2.21, 3.91, 13.78], [-4.57, 10.69, 13.91], [-0.24, 10.33, 13.75], [4.72, 2.64, 13.89], [-5.58, 9.29, 13.84], [8.46, 6.27, 14.11], [-2.79, 8.02, 13.87], [-4.55, 7.88, 13.92], [8.97, 2.85, 13.92], [-0.22, 2.61, 13.96], [-2.02, 6.44, 13.92], [5.54, 6.41, 15.38], [5.24, 9.47, 15.31], [2.72, 7.69, 15.27], [4.5, 7.85, 15.27], [11.32, 1.05, 15.28], [7.0, 1.44, 15.27], [2.0, 9.31, 15.14], [-1.22, 10.34, 15.24], [5.24, 1.66, 15.27], [-4.05, 11.6, 15.29], [4.52, 0.02, 15.22], [4.48, 5.0, 15.36], [0.19, 5.37, 15.34], [2.01, 1.44, 15.28], [-1.26, 2.51, 15.33], [-1.57, 5.55, 15.34], [9.53, 3.72, 15.34], [-2.31, 3.93, 15.3], [-2.26, 8.9, 15.3], [7.0, 9.29, 15.29], [8.84, 5.34, 15.49], [8.0, 1.43, 16.7], [1.53, 10.16, 16.64], [10.81, 0.19, 16.7], [9.05, 0.0, 16.67], [2.21, 6.85, 16.73], [6.54, 6.42, 16.81], [4.74, 10.34, 16.74], [1.2, 5.38, 16.74], [1.52, 2.32, 16.72], [4.0, 4.12, 16.77], [2.24, 3.94, 16.74], [-4.56, 10.74, 16.72], [-0.23, 10.32, 16.68], [4.75, 2.51, 16.73], [-5.6, 9.29, 16.73], [8.31, 6.24, 16.85], [-2.78, 8.04, 16.73], [-4.56, 7.86, 16.77], [9.04, 2.87, 16.78], [-0.25, 2.48, 16.76], [-2.05, 6.42, 16.77], [5.54, 6.43, 18.24], [5.22, 9.48, 18.19], [2.74, 7.68, 18.18], [4.5, 7.86, 18.21], [11.32, 1.04, 18.15], [7.01, 1.45, 18.14], [2.01, 9.3, 18.11], [-1.23, 10.34, 18.12], [5.24, 1.63, 18.15], [-4.05, 11.6, 18.15], [4.52, 0.01, 18.12], [4.52, 4.98, 18.21], [0.2, 5.39, 18.18], [2.01, 1.44, 18.15], [-1.24, 2.49, 18.2], [-1.56, 5.55, 18.2], [9.54, 3.74, 18.21], [-2.29, 3.93, 18.22], [-2.26, 8.9, 18.16], [6.99, 9.32, 18.17], [8.8, 5.35, 18.24], [8.01, 1.44, 19.58], [1.52, 10.14, 19.57], [10.82, 0.2, 19.59], [9.05, -0.0, 19.61], [2.24, 6.81, 19.61], [6.56, 6.44, 19.65], [4.72, 10.35, 19.62], [1.2, 5.38, 19.6], [1.52, 2.32, 19.58], [4.03, 4.12, 19.63], [2.25, 3.94, 19.65], [-4.55, 10.74, 19.58], [-0.24, 10.33, 19.56], [4.74, 2.5, 19.58], [-5.61, 9.32, 19.61], [8.31, 6.24, 19.64], [-2.79, 8.03, 19.58], [-4.56, 7.86, 19.65], [9.04, 2.89, 19.65], [-0.25, 2.48, 19.64], [-2.05, 6.42, 19.64], [-4.33, 10.39, 3.74], [1.07, 0.99, 3.8], [-0.26, 3.34, 3.78], [-1.61, 5.7, 3.78], [-2.96, 8.04, 3.8], [-1.62, 10.47, 3.73], [3.86, 0.97, 3.74], [2.43, 3.34, 3.83], [1.07, 5.7, 3.63], [-0.24, 8.06, 3.76], [1.11, 10.45, 3.74], [6.5, 0.97, 3.74], [5.14, 3.34, 3.74], [3.77, 5.71, 3.78], [2.43, 8.08, 3.76], [3.84, 10.46, 3.76], [9.28, 1.03, 3.79], [7.9, 3.37, 3.78], [6.53, 5.68, 3.78], [5.17, 8.07, 3.81], [6.55, 10.42, 3.8], [11.98, 1.03, 3.64], [10.62, 3.36, 3.8], [9.28, 5.69, 3.64], [7.91, 8.03, 3.76], [-2.99, 9.63, 5.95], [2.44, 0.21, 5.97], [1.08, 2.56, 6.0], [-0.24, 4.92, 5.96], [-1.6, 7.26, 5.94], [-0.26, 9.64, 5.94], [5.17, 0.22, 5.99], [3.81, 2.56, 5.98], [2.45, 4.93, 5.96], [1.12, 7.28, 5.96], [2.46, 9.64, 5.96], [7.91, 0.23, 5.93], [6.54, 2.57, 5.96], [5.15, 4.9, 5.96], [3.79, 7.29, 5.98], [5.18, 9.63, 6.01], [10.63, 0.21, 5.98], [9.27, 2.58, 5.99], [7.88, 4.94, 5.98], [6.53, 7.27, 6.0], [-5.69, 9.63, 5.97], [-0.28, 0.2, 6.01], [-1.62, 2.54, 5.97], [-2.98, 4.93, 5.96], [-4.36, 7.27, 5.93], [-1.62, 8.83, 8.11], [-2.98, 11.18, 8.13], [2.48, 1.75, 8.23], [1.1, 4.15, 8.19], [-0.24, 6.5, 8.12], [1.1, 8.85, 8.13], [-0.18, 11.26, 8.14], [5.19, 1.78, 8.17], [3.79, 4.14, 8.17], [2.42, 6.49, 8.33], [3.79, 8.84, 8.18], [2.48, 11.21, 8.15], [7.92, 1.81, 8.18], [6.53, 4.12, 8.16], [5.12, 6.49, 8.13], [6.52, 8.84, 8.21], [5.18, 11.16, 8.32], [10.66, 1.79, 8.21], [9.27, 4.14, 8.19], [7.9, 6.52, 8.22], [-4.34, 8.83, 8.21], [-5.71, 11.22, 8.22], [-0.27, 1.75, 8.25], [-1.59, 4.14, 8.14], [-3.0, 6.54, 8.1], [-0.27, 8.04, 10.28], [-1.48, 10.42, 10.17], [3.92, 0.9, 10.39], [2.44, 3.33, 10.33], [0.98, 5.62, 10.57], [2.31, 8.01, 10.65], [1.17, 10.4, 10.35], [6.72, 1.0, 10.44], [5.21, 3.28, 10.41], [3.76, 5.56, 10.49], [5.06, 7.99, 10.32], [3.79, 10.36, 10.67], [9.3, 1.02, 10.32], [7.98, 3.42, 10.46], [6.35, 5.65, 10.25], [7.88, 8.13, 10.46], [6.58, 10.41, 10.5], [11.9, 0.93, 10.48], [10.7, 3.43, 10.41], [9.4, 5.78, 10.25], [-2.92, 8.21, 10.59], [-4.34, 10.44, 10.35], [1.17, 1.04, 10.5], [-0.22, 3.26, 10.41], [-1.65, 5.85, 10.24], [-5.77, 6.01, 11.95]]}, "run_times": ["search for forms and paths on the learned potential PET-MAD, 20 runs (107 to 294 atoms): 2 to 1,553 s each on 8 vCPUs (AMD EPYC, Intel Xeon).", "search for forms and paths on the learned potential PET-MAD, 2 runs (292 to 294 atoms): 22,792 to 26,508 s each on 16 vCPUs (AMD EPYC).", "force constants on the learned potential PET-MAD, from which DFT's optimiser starts, 21 runs (292 to 294 atoms): 98 to 1,133 s each on 8 vCPUs (AMD EPYC, Intel Xeon).", "r²SCAN relaxations of forms, paths and saddles in the DFT code, 24 runs (292 to 294 atoms): 14 to 239 s each on one H100.", "r²SCAN single point, with a search for lower electronic states, in the DFT code, 16 runs (292 to 294 atoms): 104 to 124 s each on one H100.", "PBEsol stresses of the perfect crystal, for its lattice, in the DFT code (1 atoms): 5 s on 16 vCPUs (AMD EPYC).", "PBEsol single point, with a search for lower electronic states, in the DFT code, 9 runs (107 to 294 atoms): 23 to 59 s each on one H100.", "RPBE stresses of the perfect crystal, for its lattice, in the DFT code (1 atoms): 5 s on 16 vCPUs (AMD EPYC).", "RPBE single point, with a search for lower electronic states, in the DFT code, 9 runs (107 to 294 atoms): 25 to 61 s each on one H100.", "r²SCAN single point, with a search for lower electronic states, in the DFT code, 2 runs (108 to 293 atoms): 49 to 99 s each on one H200.", "PBEsol single point, with a search for lower electronic states, in the DFT code, 2 runs (108 to 293 atoms): 20 to 51 s each on one H200.", "RPBE single point, with a search for lower electronic states, in the DFT code, 2 runs (108 to 293 atoms): 27 to 45 s each on one H200.", "r²SCAN relaxations of forms, paths and saddles in the DFT code, 5 runs (107 to 108 atoms): 470 to 850 s each on 8 vCPUs (AMD EPYC 9755).", "r²SCAN single point, with a search for lower electronic states, in the DFT code, 5 runs (107 to 108 atoms): 399 to 514 s each on 16 vCPUs (AMD EPYC)."]}